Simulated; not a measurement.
{"formula": "Cs3BiO3", "space_group": "P2_13", "property": "infrared spectrum", "method": {"name": "r²SCAN+rVV10, from the harmonic vibrations at Γ and the Born charges, with the response to a field in r²SCAN", "program": "dft", "known_error": "In our tests of r²SCAN on 200 measured infrared and Raman lines of 41 crystals, half of the frequencies were within 1.6% and nine in ten within 7%, soft ones worst, but no intensity was compared with a measurement."}, "notes": ["By symmetry, the optical modes are 7A + 7E, seen in Raman spectra alone; and 20T, seen in both Raman and infrared spectra.", "Only a few kinds of bond are examined in naming a mode's motion, so it may also stretch others.", "The lines are at their harmonic, transverse frequencies. Stability away from Γ wasn't calculated. Intensities are areas, averaged over directions and for a mole of the formula as it's written. A relative one has the largest as 100, and is null where symmetry forbids the line. Only the main shares of the kinetic energy are given.", "The values leave out spin–orbit coupling.", "The remaining notes are on the crystal's structure and ground state.", "Without spin–orbit coupling, a wide gap in r²SCAN+rVV10 of an oxide of Bi is typically within about 10% of the measured edge of absorption."], "caution": "The crystal's structure or ground state is in some doubt; see the notes after the results.", "structure": {"cell": {"a": 9.126}, "sites": [["Cs", "4a", 0.0289, 0.0289, 0.0289], ["Cs", "4a", 0.532, 0.532, 0.532], ["Cs", "4a", 0.7716, 0.7716, 0.7716], ["Bi", "4a", 0.2607, 0.2607, 0.2607], ["O", "12b", 0.0385, 0.255, 0.2979]], "relaxed_in": "r²SCAN+rVV10", "starting_structure": "a calculated one from the Materials Project"}, "values": {"infrared_active_lines": 20, "strongest_line_cm-1": 521, "its_intensity_km_per_mol": 1148, "total_intensity_km_per_mol": 2566, "highest_polar_longitudinal_frequency_cm-1": 607, "lines": [{"frequency_cm-1": 36, "symmetry": "E", "relative_intensity": null, "raman_active": true, "kinetic_energy": "Cs 55%, Bi 39%"}, {"frequency_cm-1": 43, "symmetry": "T", "relative_intensity": 0, "raman_active": true, "kinetic_energy": "Cs 56%, Bi 35%"}, {"frequency_cm-1": 47, "symmetry": "A", "relative_intensity": null, "raman_active": true, "kinetic_energy": "Cs 69%, Bi 25%"}, {"frequency_cm-1": 48, "symmetry": "T", "relative_intensity": 0, "raman_active": true, "kinetic_energy": "Cs 60%, Bi 35%"}, {"frequency_cm-1": 51, "symmetry": "E", "relative_intensity": null, "raman_active": true, "kinetic_energy": "Cs 70%, Bi 23%"}, {"frequency_cm-1": 51, "symmetry": "T", "relative_intensity": 0, "raman_active": true, "kinetic_energy": "Cs 65%, Bi 28%"}, {"frequency_cm-1": 52, "symmetry": "A", "relative_intensity": null, "raman_active": true, "kinetic_energy": "Cs 73%, Bi 22%"}, {"frequency_cm-1": 58, "symmetry": "T", "relative_intensity": 0, "raman_active": true, "kinetic_energy": "Cs 92%"}, {"frequency_cm-1": 63, "symmetry": "T", "relative_intensity": 0, "raman_active": true, "kinetic_energy": "Cs 94%"}, {"frequency_cm-1": 63, "symmetry": "E", "relative_intensity": null, "raman_active": true, "kinetic_energy": "Cs 90%"}, {"frequency_cm-1": 71, "symmetry": "A", "relative_intensity": null, "raman_active": true, "kinetic_energy": "Cs 88%"}, {"frequency_cm-1": 71, "symmetry": "T", "relative_intensity": 3, "raman_active": true, "kinetic_energy": "Cs 94%"}, {"frequency_cm-1": 73, "symmetry": "T", "relative_intensity": 0, "raman_active": true, "kinetic_energy": "Cs 75%, Bi 21%"}, {"frequency_cm-1": 82, "symmetry": "T", "relative_intensity": 0, "raman_active": true, "kinetic_energy": "Cs 74%, Bi 23%"}, {"frequency_cm-1": 84, "symmetry": "T", "relative_intensity": 2, "raman_active": true, "kinetic_energy": "Cs 77%, Bi 21%"}, {"frequency_cm-1": 95, "symmetry": "T", "relative_intensity": 8, "raman_active": true, "kinetic_energy": "Cs 64%, Bi 31%"}, {"frequency_cm-1": 97, "symmetry": "E", "relative_intensity": null, "raman_active": true, "kinetic_energy": "Cs 77%, Bi 19%"}, {"frequency_cm-1": 100, "symmetry": "A", "relative_intensity": null, "raman_active": true, "kinetic_energy": "Cs 67%, Bi 25%"}, {"frequency_cm-1": 102, "symmetry": "T", "relative_intensity": 1, "raman_active": true, "kinetic_energy": "Cs 68%, Bi 25%"}, {"frequency_cm-1": 135, "symmetry": "T", "relative_intensity": 20, "raman_active": true, "kinetic_energy": "O 89%", "motion": "turns BiO₃ groups"}, {"frequency_cm-1": 142, "symmetry": "E", "relative_intensity": null, "raman_active": true, "kinetic_energy": "O 92%", "motion": "turns BiO₃ groups"}, {"frequency_cm-1": 145, "symmetry": "A", "relative_intensity": null, "raman_active": true, "kinetic_energy": "O 96%", "motion": "turns BiO₃ groups"}, {"frequency_cm-1": 146, "symmetry": "T", "relative_intensity": 4, "raman_active": true, "kinetic_energy": "O 93%", "motion": "turns BiO₃ groups"}, {"frequency_cm-1": 159, "symmetry": "T", "relative_intensity": 2, "raman_active": true, "kinetic_energy": "O 93%", "motion": "turns BiO₃ groups"}, {"frequency_cm-1": 246, "symmetry": "E", "relative_intensity": null, "raman_active": true, "kinetic_energy": "O 96%", "motion": "bends BiO₃ groups"}, {"frequency_cm-1": 247, "symmetry": "T", "relative_intensity": 23, "raman_active": true, "kinetic_energy": "O 96%", "motion": "bends BiO₃ groups"}, {"frequency_cm-1": 259, "symmetry": "A", "relative_intensity": null, "raman_active": true, "kinetic_energy": "O 89%", "motion": "bends BiO₃ groups"}, {"frequency_cm-1": 283, "symmetry": "T", "relative_intensity": 4, "raman_active": true, "kinetic_energy": "O 96%", "motion": "bends BiO₃ groups"}, {"frequency_cm-1": 285, "symmetry": "T", "relative_intensity": 14, "raman_active": true, "kinetic_energy": "O 94%", "motion": "bends BiO₃ groups"}, {"frequency_cm-1": 512, "symmetry": "E", "relative_intensity": null, "raman_active": true, "kinetic_energy": "O 92%", "motion": "stretches Bi–O antisymmetrically"}, {"frequency_cm-1": 521, "symmetry": "T", "relative_intensity": 100, "raman_active": true, "kinetic_energy": "O 92%", "motion": "stretches Bi–O antisymmetrically"}, {"frequency_cm-1": 535, "symmetry": "T", "relative_intensity": 23, "raman_active": true, "kinetic_energy": "O 93%", "motion": "stretches Bi–O antisymmetrically"}, {"frequency_cm-1": 596, "symmetry": "A", "relative_intensity": null, "raman_active": true, "kinetic_energy": "O 95%", "motion": "stretches Bi–O symmetrically"}, {"frequency_cm-1": 599, "symmetry": "T", "relative_intensity": 17, "raman_active": true, "kinetic_energy": "O 95%", "motion": "stretches Bi–O symmetrically"}]}, "ground_state": {"method": "r²SCAN+rVV10", "program": "dft", "energy_above_hull_meV_per_atom": 0, "magnetic_order": "none"}, "notes_on_the_results": {"notes": ["The Born charges, as means over directions and each element's atoms, are 1.34 for Cs, 1.89 for Bi and −1.97 for O. A line's dipole needn't follow from the mean Born charges, since their principal values run from 0.96 to 1.47 for Cs, from 1.24 to 2.21 for Bi and from −2.93 to −1.44 for O. A flat surface's strongest phonon polariton, at which the permittivity is −1, lies at 552 cm⁻¹.", "The remaining notes are on the crystal's structure and ground state.", "Learned potentials relaxed some other structures of this formula and put them higher, and DFT didn't calculate them, so one may still be lower."]}, "run_times": {"this_property": ["r²SCAN+rVV10 finite-difference Γ-point phonons with their ground state (28 atoms, 3×3×3 k-mesh): 2.9 min on 16 vCPUs (AMD EPYC).", "r²SCAN DFPT permittivity and Born charges with their ground state (28 atoms, 3×3×3 k-mesh, further k-points of its own for the field's response): 28 s on 16 vCPUs (AMD EPYC).", "Together these used 53 vCPU-minutes."]}}